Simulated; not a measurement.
{"formula": "Bi3InO7", "space_group": "C222_1", "property": "effective masses", "method": {"name": "r²SCAN without spin–orbit coupling or phonons, as the bare bands' conductivity masses, averaged over each edge's carriers at 300 K", "program": "The DFT code and BoltzTraP2 26.3.1"}, "notes": ["A carrier's mass is the harmonic mean over directions.", "The distance to the next band is the least at one k-point, among the states within 0.1 eV of the edge.", "Spin–orbit coupling on its heavy atoms can change the masses markedly.", "Coordinates of k are in the reciprocal axes of the conventional cell.", "The remaining notes are on the crystal's structure and ground state.", "The gap of an oxide of Zn, Cd, In or tetravalent Sn in r²SCAN is often half the real one."], "caution": "Some of these results are doubtful; see the notes after them.", "structure": {"cell": {"a": 7.806, "b": 10.663, "c": 7.648}, "sites": [["Bi", "4a", 0.0421, 0, 0], ["Bi", "8c", 0.231, 0.2653, 0.765], ["In", "4a", 0.5083, 0, 0], ["O", "4b", 0, 0.1488, 0.25], ["O", "4b", 0, 0.5913, 0.25], ["O", "4b", 0, 0.8502, 0.25], ["O", "8c", 0.1988, 0.357, 0.04], ["O", "8c", 0.2182, 0.3849, 0.4471]], "relaxed_in": "r²SCAN", "starting_structure": "a calculated one from the Alexandria database"}, "values": {"electron_mass_mₑ": 1.5, "electron_masses_by_direction_mₑ": {"along a": 0.75, "along c": 2.1, "along b": 5.4}, "electron_density_of_states_mass_mₑ": 5.9, "effective_density_of_conduction_states_at_300_K_per_cm3": 3.6e+20, "conduction_bottom_at": "near k = (0.6, 0.02, 0.42)", "distance_to_the_next_conduction_band_eV": 0.0, "hole_mass_mₑ": 3.0, "hole_masses_by_direction_mₑ": {"along c": 2.1, "along a": 2.8, "along b": 5.7}, "hole_density_of_states_mass_mₑ": 5.4, "effective_density_of_valence_states_at_300_K_per_cm3": 3.1e+20, "valence_top_at": "Γ", "distance_to_the_next_valence_band_eV": 0.0}, "ground_state": {"method": "r²SCAN", "program": "dft", "energy_above_hull_meV_per_atom": 87, "magnetic_order": "none"}, "notes_on_the_results": {"notes": ["The gap of these bands, 0.22 eV, is well under HSE06's with spin–orbit coupling, 0.39, so their edges may be other states than the real ones, or have other shapes.", "The remaining notes are on the crystal's structure and ground state.", "The crystal lies 87 meV per atom above another structure of this formula, one from our own calculations in space group Ima2."], "on_the_method": {"known_error": "These bands' gap is far from HSE06's, which our tests don't cover, and a light band's mass can then be off by a factor of two or more."}}, "run_times": {"this_property": ["r²SCAN single point with band energies, 6 runs (22 atoms, 72 k-points): from 17 s (bands at 42 k-points) to 77 s (bands at 320 k-points) on 16 vCPUs (AMD EPYC), summing to 5.3 min.", "r²SCAN single point with band energies (22 atoms, 72 k-points, bands at 2 k-points): 20 s on 4 vCPUs (AMD EPYC).", "BoltzTraP2, band interpolation and Boltzmann transport (22 atoms, 4 bands, 763 irreducible k-points): 20 s on 4 vCPUs (AMD EPYC).", "Together these used 87 vCPU-minutes."]}}